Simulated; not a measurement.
{"formula": "CdBeSe2", "space_group": "Pmn2_1", "property": "band gap", "method": {"name": "HSE06, without phonons or spin–orbit coupling, but for the values that name the coupling", "program": "dft", "known_error": "In our tests on 150 semiconductors to which it gave 1 to 4 eV, HSE06 missed the measured gap by 0.3 eV on average, and was up to about 1 eV too narrow in ionic ones."}, "notes": ["Coordinates of k are in the reciprocal axes of the conventional cell."], "values": {"band_gap_eV": 2.37, "gap_type": "indirect, but nearly direct", "valence_top_at": "zone-boundary point k = (0, 0.5, 0)", "conduction_bottom_at": "Γ", "least_direct_gap_eV": 2.4, "least_direct_gap_at": "Γ", "band_gap_with_spin_orbit_eV": 2.35}, "structure": {"cell": {"a": 3.918, "b": 8.101, "c": 5.614}, "sites": [["Cd", "2a", 0, 0.1479, 0], ["Be", "2a", 0, 0.6087, 0.001], ["Se", "2a", 0, 0.4086, 0.2799], ["Se", "2a", 0, 0.8492, 0.1897]], "relaxed_in": "r²SCAN", "starting_structure": "a calculated one from the Alexandria database"}, "ground_state": {"method": "r²SCAN", "program": "dft", "energy_above_hull_meV_per_atom": 57, "band_gap_eV": 1.93, "magnetic_order": "none"}, "notes_on_the_results": {"notes": ["The gap with spin–orbit coupling is HSE06's, less the 0.02 eV that the coupling takes from the gap in r²SCAN on this structure.", "In r²SCAN the coupling makes the gap direct."]}, "run_times": {"this_property": ["HSE06 single point with band energies (8 atoms, 64 k-points, bands at 1 k-point): 23 s on 16 vCPUs (AMD EPYC).", "r²SCAN+SOC single point with band energies (8 atoms, 48 k-points, with a search for the band edges over many further k-points): 20 s on 16 vCPUs (AMD EPYC).", "Together these used 11 vCPU-minutes.", "Of these, the runs added for a study of the band edges with spin–orbit coupling (methods run: r²SCAN+SOC) used 5.3 vCPU-minutes.", "A calculation may also rest on runs that weren't added for it."]}}